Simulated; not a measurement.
{"formula": "Ni2InAl", "space_group": "P4/mmm", "property": "optical response and colour of a metal", "method": {"name": "r²SCAN", "program": "dft", "known_error": "In our tests on 21 metals, its reflectance near 633 nm missed the measured one by 4 percentage points in the median, but by 19 to 28 in copper, TiN and AuAl₂, and in an earlier test by 38 in VN."}, "notes": ["The spectrum is that of independent particles, without local fields or spin–orbit coupling. The free electrons' damping isn't calculated, but taken as 0.1 eV. The transitions between bands are smeared by 0.1 eV, and their lifetimes, which would smooth peaks and dips, are left out.", "A reflectance is a flat surface's at normal incidence, and the colour is that of its mirror reflection in daylight. They and ε are means over polarisations. The film is free-standing and has that mean ε, and the sunlight is AM1.5G. The sphere is far smaller than the wavelength, and a value for a range is a mean over photon energy. The dip is the lowest clear local minimum from 390 to 750 nm, and its place is only rough.", "The lowest plasmon is taken as the first energy at which ε₁ rises through zero with an ε₂ under 2, or under 5 if that zero is sharp. The strongest peak of energy loss can lie far higher. Over 8 eV ε₁ often grazes zero, so the plasmon can be many eV wide, and another zero could have counted. Its energy hasn't been tested against measurement."], "structure": {"cell": {"a": 2.932, "c": 6.247}, "sites": [["Ni", "2g", 0, 0, 0.284], ["In", "1c", 0.5, 0.5, 0], ["Al", "1d", 0.5, 0.5, 0.5]], "relaxed_in": "r²SCAN", "starting_structure": "a calculated one from the Alexandria database"}, "values": {"unscreened_plasma_energy_of_free_electrons_eV": 6.66, "least_unscreened_plasma_energy_over_polarisations_eV": 6.24, "polarisation_of_plasmon_and_onset": "none, as they are those of the mean ε", "lowest_plasmon_eV": 14.75, "interband_onset_eV": null, "reflectance_percent": {"450 nm": 45, "550 nm": 48, "633 nm": 39, "650 nm": 39}, "permittivity_at_633_nm": {"ε1": 4.1, "ε2": 12}, "dip_in_reflectance": {"wavelength_nm": 640, "reflectance_percent": 39}, "interband_ε2": {"0.5 eV": 7.4, "0.75 eV": 3.6, "1 eV": 4.2, "1.25 eV": 5.5, "1.5 eV": 6.9, "2 eV": 12, "3 eV": 9.4, "5 eV": 16}, "colour_CIELAB": {"L*": 73, "a*": -7, "b*": 0, "C*": 7}, "sunlight_absorbed_by_an_opaque_piece_percent": 41, "daylight_through_a_10_nm_film_percent": 29, "width_of_hyperbolic_range_eV": 0.0, "absorption_of_a_small_sphere_in_water_um2_per_um3": {"400 to 700 nm": 18, "700 to 1350 nm": 10}, "mean_interband_ε2_from_800_to_2500_nm": 5.0}, "ground_state": {"method": "r²SCAN", "program": "dft", "energy_above_hull_meV_per_atom": 67, "magnetic_order": "none"}, "notes_on_the_results": {"notes": ["The free electrons' plasma energy is 6.66 eV (6.9 across c and 6.2 along c). The mean ε₁ first rises through zero at 1.60 eV, but with an ε₂ of 9.8 that is too damped to count as a plasmon. The lowest zero that is sharp, or has little loss, is the plasmon at 14.75 eV.", "Up to 8 eV, the mean ε₂ of the transitions between bands has local peaks of 17 at 2.3 eV and 15 at 5.1 eV. It is already over 1 at 0.3 eV, the lowest energy that is looked at, so no onset is given. A clear window, in which it stays under 1 just above the plasmon, is looked for only where the plasmon lies under 5 eV.", "At 633 nm, by axis, ε is 2.9 + 8.5i across c and 6.3 + 19i along c. Depending on the polarisation, it reflects 34% across c and 48% along c, a contrast of 14 points.", "Between 0.5 and 5 eV, a small sphere of it in water absorbs with its most prominent peak at 4.40 eV, where its cross-section for each volume is 39 μm² per μm³ and ε is −0.28 + 10i for the polarisation that absorbs most. The sphere's plasmon needs ε₁ near −3.5 and a small ε₂.", "From 2.26 eV to 3.18 eV, ε₁ is negative for one polarisation and positive for another, and that is the widest of several such stretches. But to count as hyperbolic it has to be larger in size than ε₂ in both, and no such range is 0.05 eV wide. Within that stretch it comes nearest at 2.95 eV, where ε is 2.6 + 9.7i across c and −2.5 + 9.6i along c."]}, "run_times": {"this_property": ["r²SCAN single point with independent-particle optics (4 atoms, 1,152 k-points, 55 bands, k·p interpolation between the k-points): 23 s on 4 vCPUs (AMD EPYC)."]}}